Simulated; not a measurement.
{"formula": "HgCdS2", "space_group": "Pna2_1", "property": "lattice thermal conductivity", "of": {"temperature_K": 600}, "method": {"name": "the phonons' Boltzmann equation with three-phonon, four-phonon and isotope scattering, and wave-like tunnelling between branches, on forces from r²SCAN+rVV10", "program": "The DFT code, phono3py 4.13 and FourPhonon 1.3, with our own scripts for the force constants", "known_error": "In our tests near 300 K, some in PBEsol, crystals that were too anharmonic for this method or had imaginary modes came out at 0.3 to 4 times the measured value."}, "notes": ["Hg and Cd are ordered here on sites with like surroundings, over which a real sample may mix them at random. The conductivity is the ordered model's. Scattering by disorder is left out, so the disordered alloy's may be several times lower, above all where it mixes unlike masses.", "Wavevectors q are in the reciprocal axes of the conventional cell.", "The values leave out spin–orbit coupling.", "The remaining notes are on the crystal's structure and ground state.", "Without spin–orbit coupling, a narrow gap in r²SCAN+rVV10 of a compound of Sb, Te, Hg or Tl can be too wide as well as too narrow."], "caution": "Some of these results are doubtful; see the notes after them.", "structure": {"cell": {"a": 7.2, "b": 8.304, "c": 6.777}, "sites": [["Hg", "4a", 0.0834, 0.1245, 0], ["Cd", "4a", 0.0838, 0.6245, 0.0002], ["S", "4a", 0.0821, 0.6237, 0.6261], ["S", "4a", 0.0844, 0.1269, 0.6224]], "relaxed_in": "r²SCAN+rVV10", "starting_structure": "a calculated one from the Alexandria database"}, "values": {"conductivity_W_per_m_K": null}, "ground_state": {"method": "r²SCAN+rVV10", "program": "dft", "energy_above_hull_meV_per_atom": 25, "magnetic_order": "none"}, "notes_on_the_results": {"notes": ["The conductivity isn't settled, since in displacements as large as thermal motion's at 600 K the cubic forces are 36.6% of the harmonic ones, and we trust force constants of the lattice at rest only up to 30%. The fitted force constants give no imaginary phonon.", "Its phonons' widths are on average 13.4% of their frequencies, where we trust this perturbation theory only up to 8%. Without four-phonon scattering, whose calculated rates are unsure once they are so high, the mean width would be 5.9%. The solution itself came to 0.40 W/(m K), as a mean over directions. That and the figures below may be far off, and count as no values. In our tests, crystals that were too anharmonic mostly came out at 0.4 to 0.9 times their measured conductivities, but CuI at 4 times. The force constants were fitted to the forces in 86 randomly displaced supercells, with Born charges found by perturbation theory with r²SCAN.", "By direction, the solution came to 0.40 W/(m K) along a, 0.39 along b and 0.42 along c.", "The heat capacity is 1.61 MJ/(m³ K). In displacements as large as classical thermal motion's, the cubic forces are 37% of the harmonic ones. The strongest bonds set that figure, which says little of a loosely held atom. Over all the modes, most of which carry little heat, the phonons' widths are on average 13.4% of their frequencies, and would be 5.9% without four-phonon scattering. Four-phonon collisions make 42% of the scattering of those that carry the heat.", "Half of the heat is carried by phonons below 40 cm⁻¹, and nine tenths below 105, in a spectrum that reaches 297 and whose widest gap runs from 122 to 203. Half is carried by free paths of over 2.7 nm, in modes that hold 1.3% of the heat capacity. Half is carried by phonons that are faster than 1.4 km/s, and half by those that live longer than 1.4 ps. These medians follow whichever modes still carry the heat, so more scattering can raise them.", "By frequency, in steps of 20 cm⁻¹ from zero, the shares of the heat are 35, 15, 8, 16, 14 and 8%, with 4% above 120. By branch, counted from the lowest at each wavevector, the first 6 carry 16, 22, 4, 1, 2 and 1%, and the other 42 together 56%.", "These are the 8 modes with the largest shares of the heat on this mesh of 441 wavevectors, each with its number of equivalent wavevectors, its frequency, speed and lifetime, and their joint share: branch 2 at q = (1/7, 0, 0), ×2, 10 cm⁻¹, 1.4 km/s, 39 ps, 3.5%; branch 2 at q = (0, 1/7, 1/9), ×4, 14 cm⁻¹, 2.1 km/s, 11 ps, 3.2%; branch 2 at q = (1/7, 0, 1/9), ×4, 14 cm⁻¹, 2.0 km/s, 10 ps, 3.0%; branch 1 at q = (1/7, 1/7, 0), ×4, 12 cm⁻¹, 1.3 km/s, 20 ps, 2.5%; branch 2 at q = (0, 1/7, 0), ×2, 8 cm⁻¹, 1.4 km/s, 33 ps, 2.5%; branch 2 at q = (1/7, 1/7, 1/9), ×8, 14 cm⁻¹, 1.5 km/s, 8.8 ps, 2.5%; branch 3 at q = (0, 1/7, 0), ×2, 21 cm⁻¹, 3.4 km/s, 5.1 ps, 2.3%; branch 1 at q = (0, 1/7, 0), ×2, 8 cm⁻¹, 1.4 km/s, 30 ps, 2.3%. The modes nearest Γ also stand for the longer waves that the mesh misses, so their shares, and those of the lowest frequencies, depend on the mesh. The four-phonon rates are sampled at random, so the lifetime and share of a mode that is scattered mostly that way can be far off.", "It would be 87% higher without four-phonon scattering, the same with one isotope of each element, and the same by relaxation times, which treat every collision as resisting the flow. The rise without four-phonon scattering is more than those collisions' share suggests, partly since it rests on modes with little other scattering, which are sampled coarsely. Tunnelling between modes gives 48% of it, or 0.19 W/(m K), which is left out of the shares of the heat above. Our own correction for the longest sound waves, which phono3py's mesh samples poorly, gives 7% of the conductivity. In grains of 100 nm, whose walls scatter every phonon, it is 0.38 W/(m K), or 95% as much. That includes 0.19 W/(m K) of tunnelling, which was calculated again with the walls' scattering added to the modes' widths. Of the heat in those grains, tunnelling aside, half is carried below 50 cm⁻¹ and nine tenths below 106, and the lowest three branches carry 36%. With tunnelling, the conductivity within such a grain is 0.37 W/(m K) along a, 0.37 along b and 0.40 along c. Tunnelling isn't calculated again for the mean values without four-phonon scattering and with one isotope of each element, but is held at 0.19 W/(m K).", "By the fitted force constants, the lowest optical mode at Γ is 23 cm⁻¹, moving the atoms mostly along a, with 85% of its kinetic energy on Hg; and the lowest mode of the waves that double the cell, at q = (1/2, 0, 0), is 20 cm⁻¹, moving the atoms mostly along b, with 79% of its kinetic energy on Hg and 11% on Cd. Under 40 cm⁻¹ the fit can be off by tens of cm⁻¹, and can hide a weak instability. A mode can be low because its atoms are heavy, so these shares needn't show which atom is held most loosely.", "At 600 K its phonons are strongly damped. Heat then also shifts their frequencies, which is left out, and can change the value by a third or more.", "A separate calculation of its harmonic spectrum, by frozen waves, found no imaginary mode at its own wavevectors."]}, "run_times": {"this_property": ["Drawing of randomly displaced supercells: 1 s on 4 vCPUs (AMD EPYC).", "r²SCAN+rVV10 single point, 90 runs: from 11 s (48 atoms, 2×2×2 k-mesh) to 54 s (80 atoms, 12 k-points) on 16 vCPUs (AMD EPYC), summing to 29 min.", "r²SCAN DFPT permittivity and Born charges with their ground state (16 atoms, 96 k-points, further k-points of its own for the field's response): 2.8 min on 16 vCPUs (AMD EPYC).", "phono3py and FourPhonon, phonon Boltzmann transport with three-phonon scattering and randomly sampled four-phonon processes, after a fit of force constants to given forces (16 atoms, 441 three-phonon q-points): 5.2 min on 16 vCPUs (AMD EPYC).", "Together these used 9.9 vCPU-hours."]}}